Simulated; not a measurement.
{"formula": "SrGa12O19", "space_group": "P6_3mc", "property": "band gap under pressure", "method": {"name": "r²SCAN, from cells of slightly less and more volume with the shape and atoms relaxed, at 0 K", "program": "dft", "known_error": "In our tests of r²SCAN on nine mostly stiff crystals without moments, the gap's dE/d ln V was on average 1.0 eV from the measured one and its dE/dP 7 meV per GPa, though a soft crystal's error per GPa can be many times that."}, "notes": ["The remaining notes are on the crystal's structure and ground state.", "The gap in r²SCAN is typically 20 to 30% too narrow, by our tests."], "values": {"gap_slope_with_pressure_meV_per_GPa": null, "gap_slope_with_log_volume_eV": null, "least_direct_gap_slope_with_log_volume_eV": null, "hydrostatic_bulk_modulus_GPa": null}, "structure": {"cell": {"a": 5.797, "c": 22.816}, "sites": [["Sr", "2b", "1/3", "2/3", -0.0005], ["Ga", "2a", 0, 0, 0.0074], ["Ga", "2a", 0, 0, 0.251], ["Ga", "2b", "1/3", "2/3", 0.2781], ["Ga", "2b", "1/3", "2/3", 0.4409], ["Ga", "2b", "1/3", "2/3", 0.5609], ["Ga", "2b", "1/3", "2/3", 0.7237], ["Ga", "6c", 0.1678, 0.8322, 0.8605], ["Ga", "6c", 0.1688, 0.8312, 0.1418], ["O", "2a", 0, 0, 0.1003], ["O", "2a", 0, 0, 0.3996], ["O", "2b", "1/3", "2/3", 0.1956], ["O", "2b", "1/3", "2/3", 0.8061], ["O", "6c", 0.1552, 0.8448, 0.698], ["O", "6c", 0.1557, 0.8443, 0.3029], ["O", "6c", 0.1821, 0.8179, 0.5014], ["O", "6c", 0.4955, 0.5045, 0.1009], ["O", "6c", 0.4956, 0.5044, 0.9011]], "relaxed_in": "r²SCAN", "starting_structure": "a calculated one from the Materials Project"}, "ground_state": {"method": "r²SCAN", "program": "dft", "energy_above_hull_meV_per_atom": 0, "band_gap_eV": 2.89, "magnetic_order": "none"}, "notes_on_the_results": {"notes": ["Under pressure the structure rearranges, with atoms moving by up to 0.15 Å, so the numbers that follow may be far off, and don't count as results. With 2% less and more volume (steps of 0.02 in ln V), and the shape and atoms relaxed, the pressure changes by +3.89 and −3.49 GPa, which is a bulk modulus of 184 GPa. Each 1% of volume changes a by 0.25% and c by 0.51%. The r²SCAN gap changes by +118 meV when squeezed and by −129 meV when stretched, so dE/d ln V is −6.17 eV and dE/dP is 33.5 meV per GPa. The gap stays direct, so the least direct gap has nearly the same slope."]}, "run_times": {"this_property": ["r²SCAN relaxation in a fixed cell, 5 runs (64 atoms, 98 k-points): from 44 s (2 steps) to 97 s (7 steps) on 16 vCPUs (AMD EPYC), summing to 6.0 min.", "r²SCAN single point with band energies, 3 runs (64 atoms, 16 k-points, bands at 20 k-points): 20 to 63 s each on 16 vCPUs, summing to 2.4 min.", "Together these used 2.2 vCPU-hours."]}}